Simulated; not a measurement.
{"subject": "Diffusion of one Bi adatom at an A step (with a square microfacet) of fcc Co(111)", "series": ["Adatoms at an A step (with a square microfacet) of fcc Co(111), in which the adatom changes", "Bi adatoms at an A step (with a square microfacet) of metals' close-packed faces, in which the substrate's metal changes"], "substrate": "The cell has Co₈₀ and one adatom, in 10.06 × 10.37 Å at 90°, and is 24.0 Å high. It was cut from the fcc crystal (a = 3.557 Å in RPBE), with close-packed rows along x, and its lowest 40 atoms are held. The slab is the vicinal (3 2 2) face, whose straight steps have no kinks and lie only four or five rows apart. In RPBE the slab's moments of over 0.3 μB are all parallel. The clean slab was relaxed in each semilocal method, also from one random shake, which found nothing lower by over 0.02 eV. No other reconstruction was tried, whatever the real face does.", "method": {"RPBE": "Plane-wave PAW in the DFT code, with a cutoff of 420 eV (the middle of a smooth one), 3 × 3 k-points centred on Γ, Gaussian smearing of 0.15 eV extrapolated to zero, and a dipole correction. Spin is collinear, with a free moment. Each site and saddle is converged to 0.03 eV/Å on DFT's own forces, and each saddle's DFT curvature along its path is negative or nearly zero, unless a doubt says otherwise. Forces had an SCF tolerance of 1e-6 eV an atom, which is looser than the default. Each energy had the default, and the program's search for lower electronic states. In a magnetic slab that search keeps the order of the slab's moments.", "r²SCAN+rVV10": "Converged in the same way at its own lattice constant (-1.5%), with a cutoff of 510 eV. Its points began at RPBE's, and it had no search of its own for other sites or paths.", "search": "The learned potential PET-OMat-S v1.0.0 and then PET-MAD-S v1.6.0, corrected to this case's 69 RPBE points, proposed the structures. From 17 unlike places it found 4 sites and traced 3 paths between sites, and 1 exchange with one surface atom, of which DFT followed the lowest if it came within about 0.6 eV of the hops. Every energy here is DFT's, but which sites a saddle joins, and the stability of each point in other directions, rest on that corrected potential.", "left_out": "The energies have no zero-point or thermal part, and no spin–orbit coupling. The cell is neutral, and the surface has no defects but those named."}, "known_errors": ["Against 5 measured barriers along steps, r²SCAN+rVV10's median error is 35% (0.27 eV), and against 10 measured Ehrlich–Schwoebel barriers it is 0.15 eV (120% of their mean size), with 0.68 eV the worst. PBEsol's are 39% and 136%, and RPBE's 30% and 98%. Always guessing the median measured value would err by 18% and 0.05 eV (44%), so both miss our marks. It was noticed afterwards that one measured descent probably counts from a trap at the step's brink. Counted so, r²SCAN+rVV10's median error falls to 0.10 eV (85%), which still misses. Real steps have kinks, at which descent can be easier. On flat faces, mostly of metals, r²SCAN+rVV10's barriers have a median error of 26% against 87 measurements, which misses our mark of 20%.", "Against 26 measured adsorption energies of metal atoms, nearly all on metals, r²SCAN+rVV10's median error is 26% (0.53 eV; always guessing the measured median gives 15%), and it binds too strongly in 21. That misses our mark of 10%.", "A harder search from other starts, begun on another potential, was made for 7 random cases of this sort (1 slower one had not ended, and may do worse). It changed none of 27 barriers by over 0.03 eV, and 1 more had a value in only one of the searches. Rearranged structures are only met by chance, and it met one over 0.1 eV below the usual search's lowest in none of those cases.", "In 4 random cases at steps, one more layer with a finer k-mesh and more vacuum changed barriers by a mean of 0.02 eV (4% of their mean size) and at most 0.05 eV, and adsorption energies by a mean of 0.01 eV (1% or less of their mean size) and at most 0.01 eV. It changed one case's Ehrlich–Schwoebel barriers by more, from +0.09 to -0.06 eV by a hop, and from -0.07 to -0.16 by exchange. Wider terraces weren't tried. "], "meanings": "An adsorption energy is from the clean slab and the free atom, and is negative where the atom binds. The terrace's hop runs along the step, between the first and second rows behind the edge's own. A barrier for descending counts from the lowest site at the brink, or from the terrace's if the brink has none. An Ehrlich–Schwoebel barrier is the descent's saddle less that of the terrace's hop. In an exchange the adatom takes the place of an atom of the edge, and pushes it out to the step's foot. Exchange on the terrace and along the foot isn't covered, though on some (100) faces it is the terrace's easier move.", "energies_eV": {"barrier for hopping on the terrace": {"RPBE": 0.038, "r²SCAN+rVV10": 0.111}, "barrier for hopping along the step's foot": {"RPBE": 0.237, "r²SCAN+rVV10": 0.242}, "barrier for descending by a hop": {"RPBE": 0.511, "r²SCAN+rVV10": 0.829}, "Ehrlich–Schwoebel barrier, by a hop": {"RPBE": 0.451, "r²SCAN+rVV10": 0.724}, "barrier for descending by exchange": {"RPBE": 0.453, "r²SCAN+rVV10": 0.505}, "Ehrlich–Schwoebel barrier, by exchange": {"RPBE": 0.393, "r²SCAN+rVV10": 0.399}, "energy at the step's foot, from the terrace": {"RPBE": -0.599, "r²SCAN+rVV10": -0.492}, "adsorption energy at the step's foot": {"RPBE": -3.61, "r²SCAN+rVV10": -4.168}}, "rates_per_second": {"about": "At 25, 100, 250 and 400 °C, for crossing one copy of that saddle from the site that its barrier counts from, by transition-state theory with no tunnelling or recrossing. Every method takes RPBE's prefactors, which treat the adatom alone, on a held slab, as a quantum harmonic oscillator. The prefactors haven't been checked against measurements, and an error of 0.1 eV in a barrier changes a rate 49-fold at 25 °C and 5.6-fold at 400 °C.", "hopping on the terrace": {"prefactor": "8.3e11, 8.3e11, 8.3e11, 8.3e11 (from vibrations of 1.1, 1.1 and 3.5 THz at the site, and 1.6 and 3.5 THz across the saddle)", "RPBE": "1.9e11, 2.5e11, 3.6e11, 4.3e11", "r²SCAN+rVV10": "1.1e10, 2.6e10, 7.0e10, 1.2e11"}, "hopping along the step's foot": {"prefactor": "1.5e12, 1.5e12, 1.5e12, 1.5e12 (from vibrations of 1.3, 2.0 and 2.9 THz at the site, and 1.7 and 3.0 THz across the saddle)", "RPBE": "1.4e8, 9.2e8, 7.6e9, 2.5e10", "r²SCAN+rVV10": "1.2e8, 7.9e8, 6.8e9, 2.3e10"}, "descending by a hop": {"prefactor": "8.2e11, 8.2e11, 8.2e11, 8.2e11 (from vibrations of 0.9, 1.3 and 3.5 THz at the site, and 1.5 and 3.5 THz across the saddle)", "RPBE": "1.9e3, 1.0e5, 9.7e6, 1.2e8", "r²SCAN+rVV10": "7.9e-3, 5.2e0, 8.4e3, 5.1e5"}, "descending by exchange": {"prefactor": "8.3e11, 8.3e11, 8.3e11, 8.3e11 (assumed to be that for hopping on the terrace, so these rates may be tenfold off or more)", "RPBE": "1.8e4, 6.3e5, 3.6e7, 3.4e8", "r²SCAN+rVV10": "2.4e3, 1.2e5, 1.1e7, 1.4e8"}}, "sites_and_saddles_in_RPBE": {"terrace site": {"nearest_neighbours_A": "3 Co at 2.64", "distance_beyond_the_edge's_row_A": -3.57, "height_over_the_edge's_row_A": 2.22, "most_displaced_atom_of_the_slab": "Co, by 0.05 Å", "adatom's_Bader_charge_e": 0.17, "adatom's_Hirshfeld_moment_muB_along_the_top_layer's": -0.12, "change_in_the_work_function_eV": -0.29, "atoms_around_the_adatom_A": "Bi 0.00 0.00 0.00; Co -1.29 0.30 -2.28; Co 1.29 0.30 -2.28; Co 0.00 -1.89 -1.84; Co 0.00 2.41 -2.68; Co -2.51 -1.84 -1.84; Co 2.51 -1.84 -1.84"}, "saddle on the terrace": {"energy_over_the_terrace_site_eV": 0.038, "nearest_neighbours_A": "2 Co at 2.58, 1 Co at 2.91", "distance_beyond_the_edge's_row_A": -3.1, "height_over_the_edge's_row_A": 2.21, "most_displaced_atom_of_the_slab": "Co, by 0.11 Å", "adatom's_Bader_charge_e": 0.16, "adatom's_Hirshfeld_moment_muB_along_the_top_layer's": -0.12, "change_in_the_work_function_eV": -0.3, "adatom's_rough_share_of_the_motion_along_the_path": 0.97, "atoms_around_the_adatom_A": "Bi 0.00 0.00 0.00; Co 0.81 -1.48 -1.95; Co -0.53 0.80 -2.40; Co -1.74 -1.37 -1.88; Co 1.99 0.73 -2.30; Co -0.49 -3.50 -1.55; Co -3.02 0.75 -2.35; Co 3.29 -1.40 -1.94; Co 0.76 2.88 -2.78; Co -0.49 -1.08 -4.01"}, "site at the brink": {"energy_over_the_terrace_site_eV": -0.021, "nearest_neighbours_A": "2 Co at 2.63, 1 Co at 2.71", "distance_beyond_the_edge's_row_A": -1.49, "height_over_the_edge's_row_A": 2.23, "most_displaced_atom_of_the_slab": "Co, by 0.04 Å", "adatom's_Bader_charge_e": 0.13, "adatom's_Hirshfeld_moment_muB_along_the_top_layer's": -0.13, "change_in_the_work_function_eV": -0.25, "atoms_around_the_adatom_A": "Bi 0.00 0.00 0.00; Co 1.30 0.19 -2.28; Co -1.30 0.19 -2.28; Co 0.00 -1.94 -1.90; Co 0.00 2.31 -2.67; Co 2.51 -1.90 -1.88; Co -2.51 -1.90 -1.88"}, "saddle of the descent by a hop": {"energy_over_the_terrace_site_eV": 0.489, "nearest_neighbours_A": "2 Co at 2.54", "distance_beyond_the_edge's_row_A": 0.96, "height_over_the_edge's_row_A": 1.97, "most_displaced_atom_of_the_slab": "Co, by 0.04 Å", "adatom's_Bader_charge_e": 0.11, "adatom's_Hirshfeld_moment_muB_along_the_top_layer's": -0.27, "change_in_the_work_function_eV": -0.17, "adatom's_rough_share_of_the_motion_along_the_path": 0.97, "atoms_around_the_adatom_A": "Bi 0.00 0.00 0.00; Co 1.28 0.56 -2.12; Co -1.28 0.56 -2.12; Co 0.00 2.65 -2.48; Co 1.27 -1.33 -3.68; Co -1.27 -1.33 -3.68"}, "saddle of the descent by exchange": {"energy_over_the_terrace_site_eV": 0.431, "nearest_neighbours_A": "1 Co at 2.66, 1 Co at 2.67, 1 Co at 2.77, 1 Co at 2.87", "distance_beyond_the_edge's_row_A": -0.54, "height_over_the_edge's_row_A": 1.82, "most_displaced_atom_of_the_slab": "Co, by 1.25 Å, with its neighbours 1 Co at 2.21, 1 Co at 2.31, 1 Co at 2.53, 1 Co at 2.57, 1 Bi at 2.66 Å", "adatom's_Bader_charge_e": -0.01, "adatom's_Hirshfeld_moment_muB_along_the_top_layer's": -0.09, "change_in_the_work_function_eV": -0.15, "adatom's_rough_share_of_the_motion_along_the_path": 0.17, "atoms_around_the_adatom_A": "Bi 0.00 0.00 0.00; Co -0.84 -1.95 -1.60; Co 1.08 1.30 -2.07; Co -1.46 1.21 -2.01; Co 2.21 -0.83 -1.64; Co -2.84 -0.79 -1.63; Co 1.04 -0.63 -3.70; Co -1.43 -0.64 -3.68; Co -0.20 3.35 -2.51"}, "site at the step's foot": {"energy_over_the_terrace_site_eV": -0.599, "nearest_neighbours_A": "1 Co at 2.72, 1 Co at 2.76, 1 Co at 2.77, 2 Co at 2.81", "distance_beyond_the_edge's_row_A": 2.41, "height_over_the_edge's_row_A": 0.4, "most_displaced_atom_of_the_slab": "Co, by 0.05 Å", "adatom's_Bader_charge_e": 0.11, "adatom's_Hirshfeld_moment_muB_along_the_top_layer's": -0.13, "change_in_the_work_function_eV": -0.12, "atoms_around_the_adatom_A": "Bi 0.00 0.00 0.00; Co 0.00 -1.75 -2.09; Co -1.27 2.30 -0.86; Co 1.27 2.30 -0.86; Co -1.30 0.40 -2.45; Co 1.30 0.40 -2.45; Co 2.52 -1.74 -2.10; Co -2.52 -1.74 -2.10; Co 0.00 2.56 -2.93"}, "saddle along the step's foot": {"energy_over_the_terrace_site_eV": -0.362, "nearest_neighbours_A": "1 Co at 2.66, 1 Co at 2.71, 2 Co at 2.81", "distance_beyond_the_edge's_row_A": 2.69, "height_over_the_edge's_row_A": 0.33, "most_displaced_atom_of_the_slab": "Co, by 0.15 Å", "adatom's_Bader_charge_e": 0.14, "adatom's_Hirshfeld_moment_muB_along_the_top_layer's": -0.11, "change_in_the_work_function_eV": -0.14, "adatom's_rough_share_of_the_motion_along_the_path": 0.95, "atoms_around_the_adatom_A": "Bi 0.00 0.00 0.00; Co 0.00 0.72 -2.56; Co 0.00 2.58 -0.85; Co 1.27 -1.45 -2.05; Co -1.27 -1.45 -2.05; Co -2.52 0.68 -2.41; Co 2.52 0.68 -2.41; Co 2.50 2.56 -0.84; Co -2.50 2.57 -0.84; Co 0.00 -3.58 -1.65"}}, "clean_surface": {"work_function_eV": {"RPBE": 4.56, "r²SCAN+rVV10": 4.88}, "largest_Hirshfeld_moment_of_an_atom_muB": {"RPBE": 1.95, "r²SCAN+rVV10": 1.96}}, "free_atom": {"moment_muB": {"RPBE": 3.0, "r²SCAN+rVV10": 3.0}}, "run_times": ["r²SCAN+rVV10 relaxation of a bulk metal in the DFT code (1 atoms): 13 s on 8 vCPUs (AMD EPYC).", "r²SCAN+rVV10 relaxation of a clean slab (80 atoms): 780 s on 16 vCPUs (AMD EPYC).", "RPBE relaxation of a bulk metal in the DFT code (1 atoms): 6 s on 8 vCPUs (AMD EPYC).", "RPBE relaxation of a clean slab, 2 runs (80 atoms): 115 to 316 s each on 16 vCPUs (AMD EPYC, AMD EPYC 9755).", "search for sites and paths on the learned potential PET-OMat-S v1.0.0 (81 atoms): 291 s on 8 vCPUs (Intel Xeon).", "RPBE single points that steer the search in the DFT code, 10 runs (81 atoms): 12 to 26 s each on one H100.", "search for sites and paths on the learned potential PET-OMat-S v1.0.0, corrected to the DFT points so far, 2 runs (81 atoms): 258 to 281 s each on 8 vCPUs (AMD EPYC, Intel Xeon).", "RPBE points that settle a minimum, and its search for lower states, in the DFT code, 5 runs (81 atoms): 36 to 65 s each on one H100.", "RPBE points that settle a saddle, and its search for lower states, in the DFT code, 4 runs (81 atoms): 36 to 118 s each on one H100.", "search for sites and paths on the learned potential PET-MAD-S v1.6.0, corrected to the DFT points so far, 3 runs (81 atoms): 198 to 336 s each on 8 vCPUs (AMD EPYC, Intel Xeon).", "RPBE single point of a clean slab, with the search for lower states, in the DFT code (80 atoms): 1,162 s on 16 vCPUs (Intel Xeon).", "RPBE states of a free atom in the DFT code (1 atoms): 14 s on 8 vCPUs (AMD EPYC).", "RPBE single points for the adatom's vibrations in the DFT code, 6 runs (81 atoms): 27 to 32 s each on one H100.", "r²SCAN+rVV10 single point of a clean slab, with the search for lower states, in the DFT code (80 atoms): 1,119 s on 16 vCPUs (AMD EPYC).", "r²SCAN+rVV10 states of a free atom in the DFT code (1 atoms): 66 s on 8 vCPUs (AMD EPYC).", "r²SCAN+rVV10 points that settle a minimum, and its search for lower states, in the DFT code, 3 runs (81 atoms): 55 to 75 s each on one H100.", "r²SCAN+rVV10 points that settle a saddle, and its search for lower states, in the DFT code, 4 runs (81 atoms): 58 to 77 s each on one H100."]}